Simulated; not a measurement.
{"formula": "SrMgBiH", "space_group": "P4/nmm", "property": "refractive index and optical absorption", "method": {"name": "r²SCAN with spin–orbit coupling, by independent particles, with the shift that would give HSE06's gap without the coupling, and without excitons, local fields or phonons", "program": "dft", "known_error": "In our tests it missed 15 measured gaps of compounds of Tl, Pb or Bi by 0.4 eV on average, mostly too low, and eight refractive indices were 4% too high."}, "notes": ["Each transition is smeared by 0.1 eV, which limits how well an onset is placed.", "The remaining notes are on the crystal's structure and ground state.", "Without spin–orbit coupling, the gap in r²SCAN of a compound of Pb, Bi or Po can be far wider than the real one, as it is in PbTe and Bi₂Te₃.", "With spin–orbit coupling a gap in r²SCAN is usually too narrow, so it needn't be nearer the real one than the gap without."], "caution": "Some of these results are doubtful; see the notes after them.", "values": {"refractive_index_at_long_wavelengths": 3.1, "electronic_permittivity": 9.61, "refractive_index_at_589_nm": 3.91, "refractive_index_at_589_nm_by_polarisation": {"across c": 3.95, "along c": 3.85}, "birefringence_at_long_wavelengths": 0.107, "birefringence_at_589_nm": 0.099, "abbe_number": null, "onset_of_direct_absorption_at_1_per_μm_eV": 1.47, "onset_above_band_gap_eV": 1.01, "onset_of_direct_absorption_at_10_per_μm_eV": 2.26, "direct_absorption_at_589_nm_per_μm": 5.8, "efficiency_of_an_ideal_solar_cell_0.5_μm_thick_by_direct_absorption_percent": 6.3}, "structure": {"origin_choice": 2, "cell": {"a": 4.566, "c": 9.28}, "sites": [["Sr", "2c", 0.25, 0.25, 0.3761], ["Mg", "2a", 0.75, 0.25, 0], ["Bi", "2c", 0.25, 0.25, 0.8011], ["H", "2b", 0.75, 0.25, 0.5]], "relaxed_in": "r²SCAN", "starting_structure": "a calculated one from the Alexandria database"}, "ground_state": {"method": "r²SCAN", "program": "dft", "energy_above_hull_meV_per_atom": 0, "magnetic_order": "none"}, "notes_on_the_results": {"notes": ["Every transition is moved up by 0.09 eV, which without the coupling would make the least direct gap 1.45 eV, as in HSE06. The coupling narrows r²SCAN's least direct gap by 0.54 eV, to 0.83 eV, which the shift makes 0.92 eV. It narrows r²SCAN's band gap by 0.44 eV, and the same change turns the 0.90 eV in HSE06 into 0.46 eV.", "Direct absorption that is under 1 per μm, but can still matter in a thick piece, begins at the least direct gap of 0.92 eV. The absorption at 589 nm is rough: near that height above the edge, a sum on this k-mesh without the coupling is up to 20% off the converged absorption. The absorption that is given below without the coupling is the converged one.", "Some polarisation reaches 1 per μm at 1.14 eV, and at 1.68 eV all of them do, a spread of 0.54 eV. By axis, it is first reached at 1.68 eV across c and 1.14 eV along c.", "Up to 8 eV, the mean ε₂, smoothed by 0.1 eV, has peaks of 19 at 3.2 eV and 17 at 4.0 eV.", "Light of 589 nm lies above the direct gap, so the index there is the real part of a complex one, which we haven't tested and which can change fast with the wavelength. The mean index rises by 0.4842 from 656 to 486 nm, for an Abbe number of 6.0, which doesn't count, since the crystal absorbs at or near those wavelengths.", "Sunlight (AM1.5G) offers 66.8 mA/cm² above the band gap of 0.46 eV, of which a film 500 nm thick on a mirror, with no reflection at its front, absorbs 35.3 by direct transitions. With only the radiative loss of a perfect absorber with that gap, a film's efficiency would be 6.3%. With so indirect a gap a real film also absorbs with a phonon's help, as silicon does, and could be far more efficient.", "Without the coupling, by the same functional and shift, absorption would reach 1 per μm at 1.89 eV, which is 0.99 eV above its band gap of 0.90 eV; the spread between polarisations would be 0.64 eV; at 589 nm the absorption would be 2.1 per μm and the index 3.73; a film's efficiency would be 11.4%."]}, "run_times": {"this_property": ["r²SCAN single point (8 atoms, 75 k-points): 10 s on 4 vCPUs (Intel Xeon).", "HSE06 single point (8 atoms, 72 k-points): 16 s on 16 vCPUs (Intel Xeon).", "r²SCAN+SOC single point with band energies (8 atoms, 72 k-points, with a search for the band edges over many further k-points): 10 s on 16 vCPUs (Intel Xeon).", "r²SCAN+SOC single point with independent-particle optics (8 atoms, 144 k-points, 9,216-point k-mesh for the optics, 166 bands): 5.7 min on 16 vCPUs (Intel Xeon).", "r²SCAN single point with independent-particle optics (8 atoms, 144 k-points, 9,216-point k-mesh for the optics, 83 bands): 45 s on 16 vCPUs (Intel Xeon).", "r²SCAN single point with independent-particle optics (8 atoms, 192 k-points, 48-point k-mesh for the optics, 83 bands, k·p interpolation between the k-points): 32 s on 4 vCPUs (Intel Xeon).", "Together these used 1.9 vCPU-hours."]}}